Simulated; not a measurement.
{"formula": "La3Ni7Cu2", "space_group": "R-3m", "property": "orbital make-up of the electronic states", "method": {"name": "r²SCAN, with Löwdin's projections of the states", "program": "our DFT code", "known_error": "In our tests on 61 crystals, our DFT code and VASP agreed within 0.05 eV on a centre and 1 point on a share nine times in ten, but another choice of orbitals often changes a share by 10 to 60% of itself, and typically moves a centre by 0.1 eV, or by 0.3 for an early metal's d and 0.7 for a metal's p."}, "notes": ["Our DFT code projects the states on free atoms' orbitals, made orthogonal by Löwdin's method, and our own script averages over energy, so counts and shares are approximate.", "A shell's centre is the mean energy of the middle 80% of its filled states, over all its element's atoms, and its marks are the means around their 10% and 90% points. Its count includes its share of the bonds, so a formally empty shell has one too.", "Energies are from the Fermi level, and states are counted down to −12 eV, or −17 for La 5d. A shell may have gaps between its marks, so its centre is a mean and needn't be a level. Weight in a distant band can pull a mark far out, and the centre too.", "Densities of states are of both spins, and are converged to about 5%, except beside narrow peaks and in dips. Those at the Fermi level are averaged over about 0.1 eV, so beside a steep edge they take in its tail.", "The rest of the states lies in shells that aren't named, such as most elements' outer s, or in no orbital, as between the atoms. Most metals' empty p shells aren't projected on, so their neighbours' counts and shares take in part of that weight.", "The d shell of La is wide enough to take in part of the neighbours' states, so its weight in the filled states and at the Fermi level can be too high.", "The f shell of La is empty in the free atom, so its count is mixed in from other states, and its weight in the filled states and at the Fermi level depends much on the projection."], "structure": {"cell": {"a": 5.076, "c": 24.708}, "sites": [["La", "3a", 0, 0, 0], ["La", "6c", 0, 0, 0.1381], ["Ni", "3b", 0, 0, 0.5], ["Ni", "18h", 0.1655, 0.8345, 0.4145], ["Cu", "6c", 0, 0, 0.3328]], "relaxed_in": "r²SCAN", "starting_structure": "a calculated one from the Alexandria database"}, "values": {"filled_shells": {"La 5d": {"electrons_per_atom": 2.6, "centre_eV": -2.84, "lower_mark_eV": -5.1, "upper_mark_eV": -0.8}, "La 4f": {"electrons_per_atom": 0.3, "centre_eV": -1.95, "lower_mark_eV": -3.6, "upper_mark_eV": -0.6}, "Ni 3d": {"electrons_per_atom": 8.9, "centre_eV": -1.81, "lower_mark_eV": -3.2, "upper_mark_eV": -0.8}, "Cu 3d": {"electrons_per_atom": 9.7, "centre_eV": -3.31, "lower_mark_eV": -4.2, "upper_mark_eV": -1.8}}, "states_at_the_fermi_level_per_eV_per_atom": 0.61, "mean_states_per_eV_per_atom_in_ranges_from_the_fermi_level": {"−1.5 to 0 eV": 1.62, "−0.3 to 0 eV": 0.66, "0 to 0.3 eV": 0.56, "0 to 1.5 eV": 0.68}, "shares_at_the_fermi_level_percent": {"Ni 3d": 43, "La 5d": 24, "La 4f": 3, "Cu 3d": 3, "the rest": 27}, "states_at_the_fermi_level_per_eV_per_atom_of_its_element": {"La 5d": 0.59, "La 4f": 0.07, "Ni 3d": 0.45, "Cu 3d": 0.1}}, "ground_state": {"method": "r²SCAN", "program": "our DFT code", "energy_above_hull_meV_per_atom": 2, "magnetic_order": "none"}, "notes_on_the_results": {"notes": ["Within 1.5 eV of the Fermi level the density of states, per eV and atom and averaged over about 0.1 eV, is highest (3.01) at −1.20 eV. Within 1.5 eV of the Fermi level it is lowest (0.51) at +0.25 eV."]}, "run_times": {"this_property": ["Our DFT code, r²SCAN single point with density of states (12 atoms, 8×8×8 k-mesh, 15×15×15 k-mesh for the density of states): 36 s on 16 vCPUs (AMD EPYC)."]}}